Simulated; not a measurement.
{"formula": "FeRh2Ir", "space_group": "I4/mmm", "property": "magnetic moments under pressure", "method": {"name": "r²SCAN, from cells of slightly less and more volume with the shape and atoms relaxed, at 0 K", "program": "dft", "known_error": "In our tests of r²SCAN on three strongly magnetic metals, the net moment's fall with pressure was within 12% of the measured one in two of them, but three times too small in YFe₂, and in 29 crystals whose d ln m/d ln V was 1 or more, another meta-GGA found no magnetic order in half, and typically differed by a factor of two in the rest."}, "notes": ["The values leave out spin–orbit coupling.", "The remaining notes are on the crystal's structure and ground state.", "r²SCAN puts the magnetic metals Cr, Fe and Co too low in energy beside many of their compounds, so one that has been made can seem unstable, most of all where that element is among its competing phases.", "r²SCAN can give a metal moments that are too large, or that the real one lacks, and can choose the wrong order."], "caution": "The crystal's structure or ground state is in some doubt; see the notes after the results.", "values": {"log_moment_slope_with_log_volume": 0.69, "hydrostatic_bulk_modulus_GPa": 266}, "structure": {"cell": {"a": 3.779, "c": 7.585}, "sites": [["Fe", "2a", 0, 0, 0], ["Rh", "4d", 0, 0.5, 0.25], ["Ir", "2b", 0, 0, 0.5]], "relaxed_in": "r²SCAN", "starting_structure": "a calculated one from the Alexandria database"}, "ground_state": {"method": "r²SCAN", "program": "dft", "energy_above_hull_meV_per_atom": 20, "magnetic_order": "antiferromagnetic"}, "notes_on_the_results": {"notes": ["With 2% less and more volume (steps of 0.02 in ln V), and the shape and atoms relaxed, in the same magnetic order, the pressure changes by +5.59 and −5.07 GPa, which is a bulk modulus of 266 GPa. Each 1% of volume changes a by 0.34% and c by 0.31%.", "The integral of the spin density's size, which is 1.01 μB per atom, changes by −1.41% when squeezed and by +1.37% when stretched, so d ln m/d ln V is 0.69.", "The remaining notes are on the crystal's structure and ground state.", "A non-collinear magnetic order, of which none was calculated, is likely to be lower.", "In its magnetic order, a distortion shifts atoms by up to 0.01 Å, which is averaged out in the structure that is given."]}, "run_times": {"this_property": ["r²SCAN relaxation in a fixed cell, 7 runs (16 atoms, 432 k-points, spin-polarised): from 56 s (2 steps) to 2.2 min (3 steps) on 16 vCPUs (Intel Xeon), summing to 11 min."]}}